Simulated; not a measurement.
{"formula": "GdSc2Se4", "space_group": "P2/m", "property": "relaxed structure and formation energy", "method": {"name": "r²SCAN+rVV10", "program": "dft"}, "notes": ["A learned potential took the relaxation's first steps, and DFT finished it. No distortion of lower symmetry was looked for, except any that an order of spins or orbitals brings, so the crystal may be unstable against one.", "The hull is built from a list of measured and predicted phases of these elements, in the same method. Most of those were relaxed by a learned potential and then loosely by DFT, which in a few left the potential's cell as it was.", "In our tests the cohesive energies of 22 transition metals missed by 0.4 eV per atom on average, and a compound carries its elements' errors in proportion.", "The states at the Fermi level are averaged over about 0.1 eV.", "A label such as Sc1 counts that element's sites, in the structure's order.", "Our list of phases has no other structure of this formula, so none was compared."], "caution": "Some of these results are doubtful; see the notes after them.", "structure": {"cell": {"a": 6.653, "b": 3.909, "c": 6.911, "beta": 108.04}, "sites": [["Gd", "1a", 0, 0, 0], ["Sc", "1f", 0, 0.5, 0.5], ["Sc", "1g", 0.5, 0, 0.5], ["Se", "2m", 0.2457, 0, 0.7317], ["Se", "2n", 0.2634, 0.5, 0.2614]], "relaxed_in": "r²SCAN+rVV10", "before_relaxation": {"source": "a guess, made by putting other elements into another crystal's structure, and relaxing or resizing it with learned potentials", "space_group": "P2/m", "cell": {"a": 6.721, "b": 3.942, "c": 6.966, "beta": 107.93}, "sites": [["Gd", "1a", 0, 0, 0], ["Sc", "1f", 0, 0.5, 0.5], ["Sc", "1g", 0.5, 0, 0.5], ["Se", "2m", 0.2426, 0, 0.729], ["Se", "2n", 0.2614, 0.5, 0.2616]]}}, "values": {"formation_energy_eV_per_atom": -2.034, "energy_above_hull_meV_per_atom": 6, "cohesive_energy_eV_per_atom": 5.39, "band_gap_eV": 0.0, "states_at_fermi_level_per_eV_per_atom": 0.33, "unenhanced_sommerfeld_coefficient_mJ_per_K2_per_mol_of_atoms": 0.77, "density_g_per_cm3": 5.47, "volume_Å3_per_atom": 24.41, "magnetic_order": "antiferromagnetic", "kind_of_order_is_decided_in_this_method": false, "net_moment_μB_per_formula_unit": 0.0, "dimensions_of_bonding": 3, "is_polar": false, "nearest_neighbours_Å": {"Sc–Se": 2.67, "Gd–Se": 2.83}, "neighbours": {"Gd": "6 Se (2 at 2.83 and 4 at 2.86 Å) [GdSe₆ octahedron, angles 86 to 94°]", "Sc1": "6 Se (4 at 2.73 and 2 at 2.75 Å) [ScSe₆ octahedron]", "Sc2": "6 Se (2 at 2.67 and 4 at 2.72 Å) [ScSe₆ octahedron]", "Se1": "3 Sc (1 at 2.67 and 2 at 2.73 Å) and 1 Gd at 2.83 Å", "Se2": "3 Sc (2 at 2.72 and 1 at 2.75 Å) and 2 Gd at 2.86 Å"}, "shortest_distances_of_other_pairs_Å": {"Sc–Sc": 3.86, "Gd–Gd": 3.91, "Gd–Sc": 3.97}, "lowest_mixture_of_other_formulas": [{"formula": "Gd3Sc2Se7", "space_group": "Cm", "share_of_atoms": 0.571, "formation_energy_eV_per_atom": -2.092, "structure_is_by_analogy": true}, {"formula": "Sc5Se6", "space_group": "C2/m", "share_of_atoms": 0.262, "formation_energy_eV_per_atom": -1.963, "structure_is_from": "Alexandria"}, {"formula": "Sc3Se4", "space_group": "C2/m", "share_of_atoms": 0.167, "formation_energy_eV_per_atom": -1.98, "structure_is_by_analogy": true}], "energy_above_that_mixture_meV_per_atom": 6}, "notes_on_the_results": {"notes": ["Through its 6 Se, Gd shares edges with 2 Gd and 6 Sc, and corners with 6 Sc. Through its 6 Se, Sc1 shares edges with 4 Gd and 6 Sc. Through its 6 Se, Sc2 shares edges with 2 Gd and 6 Sc, and corners with 6 Gd.", "The formation energy is relative to ferromagnetic hcp Gd, hcp Sc (ferromagnetic in r²SCAN+rVV10, unlike the real metal; the moments lower that metal by about 40 meV per Sc atom) and trigonal Se.", "The relaxed crystal is itself among the listed phases, one built by analogy with a form of YSc₂Se₄.", "The magnetic order is undecided, since the lowest states are too close to rank with confidence.", "r²SCAN+rVV10 can choose the wrong magnetic order in a metal."], "on_the_method": {"known_error": "On compounds with a large volume per atom in our tests, it missed measured formation enthalpies by 0.06 eV per atom and volumes by 1.7% on average. Its competing phases and elements may have used any of our builds. Put on one zero, their energies agreed within 0.13 meV per atom in nine of ten, but about one magnetic run in fifty ended in another state."}}, "run_times": {"relaxation_and_ground_state": ["The learned potential PET-OMat, first guess at the structure, which DFT may not use (7 atoms): 8 s on 4 vCPUs (Intel Xeon).", "r²SCAN+rVV10 single point (7 atoms, 54 k-points, spin-polarised): 12 s on 4 vCPUs (Intel Xeon).", "r²SCAN+rVV10 single point, 16 runs (spin-polarised): from 5 s (7 atoms, 288 k-points, light settings) to 46 s (14 atoms, 270 k-points) on 16 vCPUs, summing to 4.8 min.", "r²SCAN+rVV10 relaxation (7 atoms, 240 k-points, spin-polarised, 5 steps): 40 s on 16 vCPUs (Intel Xeon).", "r²SCAN+rVV10 single point with band energies (14 atoms, 270 k-points, bands at 216 k-points, spin-polarised): 2.2 min on 16 vCPUs (Intel Xeon).", "Together these used 2.1 vCPU-hours."]}}